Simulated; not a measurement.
{"series": "A free film of a compound in the phase polar orthorhombic (Pca2₁) with (100) faces, 6 layers of cations thick, at its crystal's own lattice, bare", "what_changes": "the compound", "about": "These values are gathered from the members' own records, and the series may have further members that aren't given here. A pair of members is compared in the methods that have both. The methods disagree on it if two put it in opposite orders, each by more than any stated margin, and it's otherwise too close to tell if one is within that margin. Signs are counted likewise. A percentage is null where the mean size is within the margin. Agreement between methods doesn't show that they're right.", "quantities": [{"quantity": "the mean surface energy of its two faces, in J/m²", "methods_and_checks": ["Single points, in VASP unless another code is named, on r²SCAN+rVV10 structures that the learned potential PET-MAD searched, at 0 K with static nuclei. One-shot HSE06 is HSE06's energy and levels on r²SCAN+rVV10's orbitals, without self-consistency. r²SCAN+rVV10's bare surface energies, as means over Wulff shapes, against 17 measured on oxides, nearly all by calorimetry on powders: 28% off on average (our mark is 25%), and 7 are too large in size; the changes between them are 79% off (mark 50%), and 37 of 49 go the right way. This missed our marks. The measurements disagree too: monoclinic ZrO2 has 3.45 J/m² by its heat of solution (Radha et al., 2009), and 1.93 by that of adsorbing water (Drazin and Castro, 2015). r²SCAN+rVV10's shifts of the outer atoms, against 18 from diffraction on TiO2, Al2O3, MgO and ZnO: 64% off on average (our mark is 40%), and 12 are too large in size; 16 of 18 have the right sign. This missed our marks. A search with twice the effort, from another seed, found a lower form, by over 0.02 J/m², in 0 of 40 bare films that keep their phase. The largest gain was 0.00 J/m², or 0% of their mean surface energy. The records give the forms so found, but a film with no such start may have missed as much."], "members": [{"member": "HfO2", "note": "A film that we count as having left this phase is 0.06 J/m² lower in r²SCAN+rVV10.", "r²SCAN+rVV10": 1.987, "r²SCAN": 1.702, "PBEsol": 1.633, "LDA": 1.912, "one-shot HSE06": 1.531, "HSE06": 1.525}, {"member": "ZrO2", "note": "A film that we count as having left this phase is 0.03 J/m² lower in r²SCAN+rVV10.", "r²SCAN+rVV10": 1.766, "r²SCAN": 1.505, "PBEsol": 1.457, "LDA": 1.737, "one-shot HSE06": 1.372, "HSE06": 1.373}, {"member": "Hf0.5Zr0.5O2", "note": "A film that we count as having left this phase is 0.04 J/m² lower in r²SCAN+rVV10.", "r²SCAN+rVV10": 1.874, "r²SCAN": 1.602, "PBEsol": 1.544, "LDA": 1.822, "one-shot HSE06": 1.452, "HSE06": 1.449}], "agreement": {"margin": 0.02, "all methods": {"on_each_member's_sign": {"agree": 3, "disagree": 0}, "on_each_pair's_order": {"agree": 3, "disagree": 0}}, "r²SCAN against r²SCAN+rVV10": {"on_each_member's_sign": {"agree": 3, "disagree": 0}, "on_each_pair's_order": {"agree": 3, "disagree": 0}, "mean_difference": -0.273, "mean_absolute_difference_as_percent_of_the_mean_size": 14.5, "mean_absolute_difference_in_changes_between_members_as_percent_of_their_mean_size": 10.9}, "PBEsol against r²SCAN+rVV10": {"on_each_member's_sign": {"agree": 3, "disagree": 0}, "on_each_pair's_order": {"agree": 3, "disagree": 0}, "mean_difference": -0.331, "mean_absolute_difference_as_percent_of_the_mean_size": 17.6, "mean_absolute_difference_in_changes_between_members_as_percent_of_their_mean_size": 20.4}, "LDA against r²SCAN+rVV10": {"on_each_member's_sign": {"agree": 3, "disagree": 0}, "on_each_pair's_order": {"agree": 3, "disagree": 0}, "mean_difference": -0.052, "mean_absolute_difference_as_percent_of_the_mean_size": 2.8, "mean_absolute_difference_in_changes_between_members_as_percent_of_their_mean_size": 20.8}, "one-shot HSE06 against r²SCAN+rVV10": {"on_each_member's_sign": {"agree": 3, "disagree": 0}, "on_each_pair's_order": {"agree": 3, "disagree": 0}, "mean_difference": -0.424, "mean_absolute_difference_as_percent_of_the_mean_size": 22.6, "mean_absolute_difference_in_changes_between_members_as_percent_of_their_mean_size": 28.1}, "HSE06 against r²SCAN+rVV10": {"on_each_member's_sign": {"agree": 3, "disagree": 0}, "on_each_pair's_order": {"agree": 3, "disagree": 0}, "mean_difference": -0.427, "mean_absolute_difference_as_percent_of_the_mean_size": 22.7, "mean_absolute_difference_in_changes_between_members_as_percent_of_their_mean_size": 31.2}}}, {"quantity": "the film's energy over the compound's usual crystal, in meV per cation", "methods_and_checks": ["Single points, in VASP unless another code is named, on r²SCAN+rVV10 structures that the learned potential PET-MAD searched, at 0 K with static nuclei. One-shot HSE06 is HSE06's energy and levels on r²SCAN+rVV10's orbitals, without self-consistency. r²SCAN+rVV10's bare surface energies, as means over Wulff shapes, against 17 measured on oxides, nearly all by calorimetry on powders: 28% off on average (our mark is 25%), and 7 are too large in size; the changes between them are 79% off (mark 50%), and 37 of 49 go the right way. This missed our marks. The measurements disagree too: monoclinic ZrO2 has 3.45 J/m² by its heat of solution (Radha et al., 2009), and 1.93 by that of adsorbing water (Drazin and Castro, 2015). r²SCAN+rVV10's shifts of the outer atoms, against 18 from diffraction on TiO2, Al2O3, MgO and ZnO: 64% off on average (our mark is 40%), and 12 are too large in size; 16 of 18 have the right sign. This missed our marks. A search with twice the effort, from another seed, found a lower form, by over 0.02 J/m², in 0 of 40 bare films that keep their phase. The largest gain was 0.00 J/m², or 0% of their mean surface energy. The records give the forms so found, but a film with no such start may have missed as much."], "members": [{"member": "HfO2", "note": "A film that we count as having left this phase is 0.06 J/m² lower in r²SCAN+rVV10.", "r²SCAN+rVV10": 566.9, "r²SCAN": 508.9, "PBEsol": 489.2, "LDA": 551.1, "one-shot HSE06": 474.3, "HSE06": 473.2}, {"member": "ZrO2", "note": "A film that we count as having left this phase is 0.03 J/m² lower in r²SCAN+rVV10.", "r²SCAN+rVV10": 507.6, "r²SCAN": 452.9, "PBEsol": 442.3, "LDA": 505.2, "one-shot HSE06": 429.8, "HSE06": 430.4}, {"member": "Hf0.5Zr0.5O2", "note": "A film that we count as having left this phase is 0.04 J/m² lower in r²SCAN+rVV10.", "r²SCAN+rVV10": 535.8, "r²SCAN": 479.6, "PBEsol": 464.7, "LDA": 526.6, "one-shot HSE06": 451.2, "HSE06": 450.8}], "agreement": {"margin": 3.0, "all methods": {"on_each_member's_sign": {"agree": 3, "disagree": 0}, "on_each_pair's_order": {"agree": 3, "disagree": 0}}, "r²SCAN against r²SCAN+rVV10": {"on_each_member's_sign": {"agree": 3, "disagree": 0}, "on_each_pair's_order": {"agree": 3, "disagree": 0}, "mean_difference": -56.3, "mean_absolute_difference_as_percent_of_the_mean_size": 10.5, "mean_absolute_difference_in_changes_between_members_as_percent_of_their_mean_size": 5.6}, "PBEsol against r²SCAN+rVV10": {"on_each_member's_sign": {"agree": 3, "disagree": 0}, "on_each_pair's_order": {"agree": 3, "disagree": 0}, "mean_difference": -71.4, "mean_absolute_difference_as_percent_of_the_mean_size": 13.3, "mean_absolute_difference_in_changes_between_members_as_percent_of_their_mean_size": 20.9}, "LDA against r²SCAN+rVV10": {"on_each_member's_sign": {"agree": 3, "disagree": 0}, "on_each_pair's_order": {"agree": 3, "disagree": 0}, "mean_difference": -9.13, "mean_absolute_difference_as_percent_of_the_mean_size": 1.7, "mean_absolute_difference_in_changes_between_members_as_percent_of_their_mean_size": 22.6}, "one-shot HSE06 against r²SCAN+rVV10": {"on_each_member's_sign": {"agree": 3, "disagree": 0}, "on_each_pair's_order": {"agree": 3, "disagree": 0}, "mean_difference": -85.0, "mean_absolute_difference_as_percent_of_the_mean_size": 15.8, "mean_absolute_difference_in_changes_between_members_as_percent_of_their_mean_size": 25.0}, "HSE06 against r²SCAN+rVV10": {"on_each_member's_sign": {"agree": 3, "disagree": 0}, "on_each_pair's_order": {"agree": 3, "disagree": 0}, "mean_difference": -85.3, "mean_absolute_difference_as_percent_of_the_mean_size": 15.9, "mean_absolute_difference_in_changes_between_members_as_percent_of_their_mean_size": 27.8}}}, {"quantity": "the film's gap, in eV", "methods_and_checks": ["Single points, in VASP unless another code is named, on r²SCAN+rVV10 structures that the learned potential PET-MAD searched, at 0 K with static nuclei. One-shot HSE06 is HSE06's energy and levels on r²SCAN+rVV10's orbitals, without self-consistency. The crystals' ionisation energies in HSE06, one-shot or self-consistent, against 9 from photoemission on oxides and GaN: 7% off on average (our mark is 10%), and 3 are too large in size; the changes between them are 71% off (mark 50%), and 24 of 27 go the right way. This missed our marks. A search with twice the effort, from another seed, found a lower form, by over 0.02 J/m², in 0 of 40 bare films that keep their phase. The largest gain was 0.00 J/m², or 0% of their mean surface energy. The records give the forms so found, but a film with no such start may have missed as much. One-shot gaps are wider than self-consistent ones by 10% in TiO2, 32% in CeO2, and within 5% of them in our other compounds that had both."], "members": [{"member": "HfO2", "note": "A film that we count as having left this phase is 0.06 J/m² lower in r²SCAN+rVV10.", "r²SCAN+rVV10": 4.29, "one-shot HSE06": 5.54, "HSE06": 5.42}, {"member": "ZrO2", "note": "A film that we count as having left this phase is 0.03 J/m² lower in r²SCAN+rVV10.", "r²SCAN+rVV10": 4.01, "one-shot HSE06": 5.22, "HSE06": 5.1}, {"member": "Hf0.5Zr0.5O2", "note": "A film that we count as having left this phase is 0.04 J/m² lower in r²SCAN+rVV10.", "r²SCAN+rVV10": 3.88, "one-shot HSE06": 5.12, "HSE06": 5.01}], "agreement": {"margin": 0.05, "all methods": {"on_each_member's_sign": {"agree": 3, "disagree": 0}, "on_each_pair's_order": {"agree": 3, "disagree": 0}}, "one-shot HSE06 against r²SCAN+rVV10": {"on_each_member's_sign": {"agree": 3, "disagree": 0}, "on_each_pair's_order": {"agree": 3, "disagree": 0}, "mean_difference": 1.23, "mean_absolute_difference_as_percent_of_the_mean_size": 30.4, "mean_absolute_difference_in_changes_between_members_as_percent_of_their_mean_size": 9.8}, "HSE06 against r²SCAN+rVV10": {"on_each_member's_sign": {"agree": 3, "disagree": 0}, "on_each_pair's_order": {"agree": 3, "disagree": 0}, "mean_difference": 1.12, "mean_absolute_difference_as_percent_of_the_mean_size": 27.5, "mean_absolute_difference_in_changes_between_members_as_percent_of_their_mean_size": 9.8}}}, {"quantity": "the crystal's ionisation energy through the film's faces, as their mean, in eV", "methods_and_checks": ["Single points, in VASP unless another code is named, on r²SCAN+rVV10 structures that the learned potential PET-MAD searched, at 0 K with static nuclei. One-shot HSE06 is HSE06's energy and levels on r²SCAN+rVV10's orbitals, without self-consistency. The crystals' ionisation energies in HSE06, one-shot or self-consistent, against 9 from photoemission on oxides and GaN: 7% off on average (our mark is 10%), and 3 are too large in size; the changes between them are 71% off (mark 50%), and 24 of 27 go the right way. This missed our marks. A search with twice the effort, from another seed, found a lower form, by over 0.02 J/m², in 0 of 40 bare films that keep their phase. The largest gain was 0.00 J/m², or 0% of their mean surface energy. The records give the forms so found, but a film with no such start may have missed as much. One-shot gaps are wider than self-consistent ones by 10% in TiO2, 32% in CeO2, and within 5% of them in our other compounds that had both."], "members": [{"member": "HfO2", "note": "A film that we count as having left this phase is 0.06 J/m² lower in r²SCAN+rVV10.", "r²SCAN+rVV10": 8.04, "one-shot HSE06": 8.8, "HSE06": 8.79}, {"member": "ZrO2", "note": "A film that we count as having left this phase is 0.03 J/m² lower in r²SCAN+rVV10.", "r²SCAN+rVV10": 7.78, "one-shot HSE06": 8.53, "HSE06": 8.54}, {"member": "Hf0.5Zr0.5O2", "note": "A film that we count as having left this phase is 0.04 J/m² lower in r²SCAN+rVV10.", "r²SCAN+rVV10": 7.88, "one-shot HSE06": 8.64, "HSE06": 8.63}], "agreement": {"margin": 0.05, "all methods": {"on_each_member's_sign": {"agree": 3, "disagree": 0}, "on_each_pair's_order": {"agree": 3, "disagree": 0}}, "one-shot HSE06 against r²SCAN+rVV10": {"on_each_member's_sign": {"agree": 3, "disagree": 0}, "on_each_pair's_order": {"agree": 3, "disagree": 0}, "mean_difference": 0.757, "mean_absolute_difference_as_percent_of_the_mean_size": 9.6, "mean_absolute_difference_in_changes_between_members_as_percent_of_their_mean_size": 3.8}, "HSE06 against r²SCAN+rVV10": {"on_each_member's_sign": {"agree": 3, "disagree": 0}, "on_each_pair's_order": {"agree": 3, "disagree": 0}, "mean_difference": 0.753, "mean_absolute_difference_as_percent_of_the_mean_size": 9.5, "mean_absolute_difference_in_changes_between_members_as_percent_of_their_mean_size": 3.8}}}, {"quantity": "the mean surface stress, in N/m", "methods_and_checks": ["Single points, in VASP unless another code is named, on r²SCAN+rVV10 structures that the learned potential PET-MAD searched, at 0 K with static nuclei. One-shot HSE06 is HSE06's energy and levels on r²SCAN+rVV10's orbitals, without self-consistency. It hasn't been checked against measurements. A search with twice the effort, from another seed, found a lower form, by over 0.02 J/m², in 0 of 40 bare films that keep their phase. The largest gain was 0.00 J/m², or 0% of their mean surface energy. The records give the forms so found, but a film with no such start may have missed as much."], "members": [{"member": "HfO2", "note": "A film that we count as having left this phase is 0.06 J/m² lower in r²SCAN+rVV10.", "r²SCAN+rVV10": 1.2}, {"member": "ZrO2", "note": "A film that we count as having left this phase is 0.03 J/m² lower in r²SCAN+rVV10.", "r²SCAN+rVV10": 0.78}, {"member": "Hf0.5Zr0.5O2", "note": "A film that we count as having left this phase is 0.04 J/m² lower in r²SCAN+rVV10.", "r²SCAN+rVV10": 0.98}]}, {"quantity": "the polar shift in the film's middle, as a percentage of the crystal's", "methods_and_checks": ["Single points, in VASP unless another code is named, on r²SCAN+rVV10 structures that the learned potential PET-MAD searched, at 0 K with static nuclei. One-shot HSE06 is HSE06's energy and levels on r²SCAN+rVV10's orbitals, without self-consistency. It hasn't been checked against measurements. A search with twice the effort, from another seed, found a lower form, by over 0.02 J/m², in 0 of 40 bare films that keep their phase. The largest gain was 0.00 J/m², or 0% of their mean surface energy. The records give the forms so found, but a film with no such start may have missed as much."], "members": [{"member": "HfO2", "note": "A film that we count as having left this phase is 0.06 J/m² lower in r²SCAN+rVV10.", "r²SCAN+rVV10": 87.0}, {"member": "ZrO2", "note": "A film that we count as having left this phase is 0.03 J/m² lower in r²SCAN+rVV10.", "r²SCAN+rVV10": 79.0}, {"member": "Hf0.5Zr0.5O2", "note": "A film that we count as having left this phase is 0.04 J/m² lower in r²SCAN+rVV10.", "r²SCAN+rVV10": 84.0}]}]}